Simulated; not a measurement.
{"formula": "Fe3RhN", "space_group": "Pm-3m", "property": "surface energy and work function", "of": {"face": "(1 1 1)", "termination": "half a plane of N, with Fe3Rh at 1.11 Å beneath it as cut"}, "method": {"name": "r²SCAN on a slab", "program": "dft", "known_error": "In our r²SCAN tests on four faces of Fe and Ni, work functions were 0.25 to 1.0 eV too low, and Fe's mean surface energy matched measurement; other magnets' are untested."}, "notes": ["The slab was started in the crystal's magnetic order, and no other was tried at the face.", "The surface stress is rough: in our test on one face of a metal, it went from 0.8 to 1.9 N/m with the mesh and the thickness.", "The moments are sizes, for each element's outermost atoms, however deep those lie. Each is within a sphere whose radius is about 0.4 of its atom's shortest bond, so a change in that bond at the face changes the value by that alone.", "The cut leaves half of one plane on each side, and a face that ends in a whole plane can have very different values.", "The cut breaks 23.5 Fe–Fe (2.71 Å), 23.5 Fe–Rh (2.71 Å) and 11.8 Fe–N (1.92 Å) bonds per nm², for the two new faces together.", "The slab is bare and stoichiometric. A learned potential (PET-OMat) chose its cut and starting positions, from which r²SCAN relaxed it. A reconstruction may have been missed, and no other thickness was tried.", "The remaining notes are on the crystal's structure and ground state.", "r²SCAN can give a metal moments that are too large, or that the real one lacks, and can choose the wrong order."], "caution": "The crystal's structure or ground state is in some doubt; see the notes after the results.", "values": {"surface_energy_J_per_m2": 2.09, "work_function_eV": 5.18, "tensile_surface_stress_averaged_over_directions_N_per_m": 2.1, "outer_atoms_move_out_from_slab_middle_A": {"N": -0.02}, "moment_within_spheres_of_topmost_atoms_μB": {"Fe": 2.84, "Rh": 1.09}, "their_moment_within_spheres_in_the_crystal_μB": {"Fe": 2.74, "Rh": 1.01}}, "structure": {"cell": {"a": 3.837}, "sites": [["Fe", "3c", 0, 0.5, 0.5], ["Rh", "1a", 0, 0, 0], ["N", "1b", 0.5, 0.5, 0.5]], "relaxed_in": "r²SCAN", "starting_structure": "a calculated one from the Materials Project", "slab": {"atoms": 50, "thickness_A": 11.1, "surface_cell": {"a": 5.43, "b": 9.4, "gamma": 90.0}}}, "ground_state": {"method": "r²SCAN", "program": "dft", "energy_above_hull_meV_per_atom": 42, "magnetic_order": "ferromagnetic"}, "notes_on_the_results": {"notes": ["Another cut of this face gives 2.11 J/m², as the mean of its two sides.", "The remaining notes are on the crystal's structure and ground state.", "The ground state leaves out spin–orbit coupling, which is strong on Rh, and can change or remove the moments, and with them the order and any gap."]}, "run_times": {"this_property": ["The learned potential PET-OMat, first guess at the structure, which DFT may not use (5 atoms): 12 s on 4 vCPUs (AMD EPYC).", "The learned potential PET-OMat, screening and relaxations of candidate slabs, 3 runs (at most 96 atoms): from 28 s (1 face) to 1.9 min (7 faces) on 16 vCPUs (AMD EPYC), summing to 3.0 min.", "r²SCAN relaxation in a fixed cell, 6 runs (spin-polarised, cell with vacuum): from 29 s (15 atoms, 100 k-points, 5 steps) to 4.5 min (50 atoms, 28 k-points, 8 steps) on 16 vCPUs (AMD EPYC), summing to 12 min.", "r²SCAN single point, 9 runs (spin-polarised): from 22 s (15 atoms, 225 k-points, cell with vacuum) to 3.1 min (50 atoms, 60 k-points, cell with vacuum) on 16 vCPUs (AMD EPYC), summing to 12 min.", "r²SCAN single point, 3 runs (5 atoms, spin-polarised): from 31 s (3,825 k-points) to 84 s (3,600 k-points) on 4 vCPUs (AMD EPYC), summing to 2.4 min.", "Together these used 7.4 vCPU-hours.", "These runs were for 6 cuts of its faces together."]}}